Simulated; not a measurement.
{"formula": "La2Ni3CuSn4", "space_group": "P-4m2", "property": "electric field gradients and quadrupole couplings", "method": {"name": "r²SCAN", "program": "our DFT code", "known_error": "In our tests on 74 crystals, 83 quadrupole couplings of various elements lay typically 10% from the measured ones, and within 25% four times in five, though small ones can be far off."}, "notes": ["The gradients are for atoms at rest. Vzz is the tensor's principal value of largest size. A coupling is the size of eQVzz/h, for the isotope's tabulated quadrupole moment Q (Stone, IAEA, INDC(NDS)-0833, 2021). A site's number counts its element's sites in the structure's order.", "Spin–orbit coupling is left out, which can move the gradients at and beside Sn. In our tests it moved some heavy elements' by next to nothing, and Bi's in Bi₂Se₃ by over half."], "caution": "Some of these results are doubtful; see the notes after them.", "structure": {"cell": {"a": 4.475, "c": 10.255}, "sites": [["La", "2g", 0, 0.5, 0.2416], ["Ni", "1a", 0, 0, 0], ["Ni", "2g", 0, 0.5, 0.6243], ["Cu", "1b", 0.5, 0.5, 0], ["Sn", "1c", 0.5, 0.5, 0.5], ["Sn", "1d", 0, 0, 0.5], ["Sn", "2g", 0, 0.5, 0.8716]], "relaxed_in": "r²SCAN", "starting_structure": "a calculated one from the Alexandria database"}, "values": {"sites": {"La": {"Vzz_1e21_V_per_m2": 4.19, "asymmetry": 0.36, "isotope": "139La", "quadrupole_coupling_size_MHz": 20.9, "highest_NQR_line_MHz": 4.41}, "Ni1": {"Vzz_1e21_V_per_m2": -0.38, "asymmetry": 0.0, "isotope": "61Ni", "quadrupole_coupling_size_MHz": 1.5, "highest_NQR_line_MHz": 0.749}, "Ni2": {"Vzz_1e21_V_per_m2": -1.67, "asymmetry": 0.16, "isotope": "61Ni", "quadrupole_coupling_size_MHz": 6.53, "highest_NQR_line_MHz": 3.28}, "Cu": {"Vzz_1e21_V_per_m2": -0.55, "asymmetry": 0.0, "Vzz_axis": "along c", "isotope": "63Cu", "quadrupole_coupling_size_MHz": 2.94, "highest_NQR_line_MHz": 1.47}, "Sn1": {"Vzz_1e21_V_per_m2": -13.1, "asymmetry": 0.0}, "Sn2": {"Vzz_1e21_V_per_m2": -13.1, "asymmetry": 0.0}, "Sn3": {"Vzz_1e21_V_per_m2": -2.81, "asymmetry": 0.34}}}, "ground_state": {"method": "r²SCAN", "program": "our DFT code", "energy_above_hull_meV_per_atom": 4, "magnetic_order": "none"}, "notes_on_the_results": {"notes": ["At Cu, a coarser mesh of k-points changes the gradient by 5%.", "By Löwdin's projections, Cu's d orbitals hold 9.73 electrons, and dxy + dx²−y² − (dxz + dyz)/2 − dz² is +0.01, with z along the axis of Vzz. These counts move charge from anions to cations, so they compare only between sites with like neighbours, and to about 0.03 electron. A positive imbalance makes Vzz more positive, but uneven p orbitals, which aren't counted, often outweigh it.", "The gradient at Ni1 and Ni2 is less sure than the known error says. In our repeats of gradients over 0.3 × 10²¹ V/m² that passed our other checks, our DFT code's and VASP's sizes differed by over a quarter at 17 of 48 sites of Ni and 12 of 44 of Ir, against 4% of all others.", "At La, Ni1, Ni2, Sn1, Sn2 and Sn3, a coarser mesh of k-points may change the gradient by up to a quarter, or by 0.04 × 10²¹ V/m² where it is small."]}, "run_times": {"this_property": ["Our DFT code, r²SCAN single point with electric field gradients, 2 runs (10 atoms): 23 s (968 k-points) and 37 s (1,960 k-points) on 16 vCPUs (AMD EPYC).", "Our DFT code, r²SCAN single point (10 atoms, 432 k-points): 64 s on 4 vCPUs (AMD EPYC).", "Together these used 20 vCPU-minutes."]}}